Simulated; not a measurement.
{"formula": "CdNpMoO6", "space_group": "P4_2nm", "property": "band gap", "method": {"name": "HSE06, without phonons or spin–orbit coupling", "program": "dft", "known_error": "We have no test on such magnets, and in our tests on four magnetic dioxides of actinides HSE06 missed the measured gap by 0.3 eV on average."}, "notes": ["Whether the gap is direct is judged in the zone of the magnetic cell, which is twice as large as the crystal's primitive cell and folds its bands.", "Spin–orbit coupling, which is left out, splits a partly filled f shell, and may change this gap markedly.", "The remaining notes are on the crystal's structure and ground state.", "A partly filled 5f shell has several states in r²SCAN, and a calculation can end in one that is up to 0.1 eV per atom above the lowest, with another gap and another ranking of the magnetic orders.", "The ground state's moments on neptunium are the spins alone, without the orbital moments that spin–orbit coupling brings. The real moments on neptunium, and their order, may be quite different, or they may vanish.", "r²SCAN puts the filled 5f levels of neptunium too high and the empty ones too low, so the real gap may be much wider than r²SCAN's, as it was by 1.5 to 2 eV in our tests of three dioxides.", "r²SCAN can choose the wrong magnetic order, or give one to a crystal that really has none."], "caution": "The crystal's structure or ground state is in some doubt; see the notes after the results.", "values": {"band_gap_eV": 2.07, "gap_type": "direct", "least_direct_gap_eV": 2.07, "band_gap_with_spin_orbit_eV": null}, "structure": {"cell": {"a": 4.946, "c": 9.904}, "sites": [["Cd", "2a", 0, 0, 0], ["Np", "2a", 0, 0, 0.3298], ["Mo", "2a", 0, 0, 0.6637], ["O", "4c", 0.1806, 0.1806, 0.5205], ["O", "4c", 0.1895, 0.1895, 0.8091], ["O", "4c", 0.2255, 0.2255, 0.1715]], "relaxed_in": "r²SCAN", "starting_structure": "a calculated one from the Alexandria database"}, "ground_state": {"method": "r²SCAN", "program": "dft", "energy_above_hull_meV_per_atom": 137, "band_gap_eV": 0.66, "band_gap_with_spin_orbit_eV": 0.54, "magnetic_order": "antiferromagnetic", "kind_of_order_is_decided_in_this_method": false}, "notes_on_the_results": {"notes": ["HSE06 with spin–orbit coupling isn't set up here for magnets. The change that the coupling makes in r²SCAN would leave a gap of 1.95 eV, but what it does to this partly filled shell there needn't hold in HSE06.", "The remaining notes are on the crystal's structure and ground state.", "The ground state's band edges weren't searched for again with spin–orbit coupling, so its gap with that may be too wide.", "Its orders lie further apart than couplings of spins could put them, mostly by their fillings of the 5f orbitals, so the order is in doubt."]}, "run_times": {"this_property": ["HSE06 single point with band energies, 2 runs (36 atoms, 20 k-points, bands at 11 k-points, spin-polarised): 19 to 28 min each on 32 vCPUs (Intel Xeon).", "PBEsol+U single point, 2 runs (36 atoms, 6 k-points, spin-polarised): 62 s to 17 min each on 4 vCPUs (Intel Xeon).", "PBEsol+U search for the lowest filling of the orbitals (36 atoms, 6 k-points, spin-polarised, light settings): 13 min on 4 vCPUs (Intel Xeon).", "Together these used 27 vCPU-hours."]}}